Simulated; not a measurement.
{"material": "amorphous As₁₀Se₉₀", "family": "selector and phase-change alloys", "design": {"base": "Se", "second": "As", "second_percent": 10, "third": null, "third_percent": 0, "fourth": null, "fourth_percent": 0}, "nominal_atomic_percent": {"As": 10.0, "Se": 90.0}, "method": "One cell of this glass, which learned potentials quenched from the melt and DFT then relaxed. One cell's values scatter about the glass's. The melts were cooled under a load, which was chosen to bring six trial glasses near their measured densities. So fast a quench leaves more disorder than a real glass has, and the composition may really crystallise or unmix. VASP then calculated the cells in r²SCAN+rVV10 at one k-point, without spin. A cell counts as relaxed if no force is over 0.15 eV/Å. A learned potential proposes how the ions follow a strain or a field, and directions in which it slides are pinned. That can leave one cell's modulus a fifth too high. The moduli are Voigt's averages, an upper bound. Neighbours are counted within 0.4 Å of the sum of their covalent radii but not across four-membered rings, and their means are over the atoms. The mean bond length averages each kind of bond's median. The formation energy is from the elements' crystals and molecules, whose runs had their own cutoff and k-meshes, with no correction. The electrons' responses are plain r²SCAN's. The spectrum is of independent electrons on a finer mesh, with the empty bands raised by HSE06's shift. Tauc's line is fitted where α is 100,000 to 400,000 per cm. The index is at 1550 nm, from that spectrum alone. The index leaves out the defects' absorption, below the Tauc gap or under 0.25 eV in r²SCAN. A nearly gapless cell's index can be a fifth from the others'.", "check_against_measurements": {"summary": "Against measurements on chalcogenide films and glasses, this method's mean error, and its root-mean-square error in a change, were: density 3% low and 4% (32 cases, and 1 with no value); Young's modulus 14% low and 20% (32 cases); index 7% high and 11% (18 cases); dielectric constant κ 4% high and 24% (8 cases, and 2 with no value); Tauc gap 22% low and 29% (27 cases). Over amorphous materials of all sorts, they were 1% high and 2% for 50 bond lengths, and 1% high and 13% for 53 coordination numbers. Between like materials the Tauc gap did no better than predicting no change. There were too few cases to judge dielectric constant κ. No formation energy or thermal conductivity was compared.", "properties": {"density": {"bar": "met", "least_change_taken_as_resolved": "10%"}, "Young's modulus": {"bar": "missed, with an error in a change of 20%, against a bar of 13% and 44% for predicting no change", "least_change_taken_as_resolved": "22%"}, "refractive index": {"bar": "missed, with an error in a change of 11%, against a bar of 3.5% and 22% for predicting no change", "least_change_taken_as_resolved": "13%"}, "mean bond length": {"bar": "missed, with an error in a change of 2.7% among films, against a bar of 2% and 22% for predicting no change", "least_change_taken_as_resolved": "4%"}, "mean coordination number": {"bar": "missed, with an error in a change of 13% (15% among films), against a bar of 10% and 69% for predicting no change", "least_change_taken_as_resolved": "17%"}}, "failed": {"Tauc gap, between like materials": "an error in a change of 29%, against a bar of 9% and 24% for predicting no change"}}, "atoms_in_the_cell": {"As": 10, "Se": 90}, "density_g_per_cm3": 4.216, "youngs_modulus_gpa": 12.581, "mean_coordination": 2.1, "mean_bond_length_angstrom": 2.377, "formation_energy_ev_per_atom": 0.067, "static_dielectric_constant": 8.629, "refractive_index": 2.68, "tauc_gap_ev": 1.383, "bulk_modulus_gpa": 9.91, "shear_modulus_gpa": 4.882, "electronic_dielectric_constant": 7.258, "hse06_gap_between_levels_at_gamma_ev": 1.781, "failures": [], "structure_from_the_learned_potential": {"cubic_cell_side_angstrom": 14.515, "positions_angstrom": {"As": [[2.241, 10.407, 6.604], [11.753, 8.784, 0.916], [4.464, 0.594, 6.43], [7.324, 8.742, 7.283], [13.712, 1.349, 8.703], [8.791, 6.904, 4.034], [13.661, 7.93, 12.494], [4.92, 11.691, 11.552], [9.981, 13.254, 3.327], [13.677, 9.91, 7.637]], "Se": [[6.837, 12.067, 3.089], [4.544, 6.678, 1.905], [7.152, 8.646, 3.692], [0.217, 1.992, 6.554], [8.072, 7.218, 0.133], [9.317, 2.311, 1.105], [4.403, 3.655, 9.579], [1.221, 8.669, 7.944], [5.632, 7.075, 12.714], [1.276, 11.395, 3.223], [2.181, 6.622, 11.263], [6.7, 0.25, 5.52], [3.228, 13.379, 11.437], [13.312, 10.347, 14.382], [12.886, 3.617, 9.306], [6.427, 5.075, 11.732], [11.928, 13.826, 6.706], [6.804, 0.71, 13.121], [10.63, 6.825, 7.34], [14.233, 4.273, 6.374], [9.99, 1.78, 13.408], [4.015, 2.908, 5.966], [2.716, 14.485, 1.108], [13.012, 3.436, 2.586], [7.931, 2.182, 5.864], [4.026, 7.301, 5.346], [6.42, 12.923, 10.107], [12.696, 12.476, 4.823], [11.906, 4.031, 6.13], [10.897, 2.8, 10.26], [13.059, 11.953, 1.577], [9.628, 6.444, 1.787], [5.382, 1.431, 9.714], [11.492, 4.679, 3.884], [12.969, 7.126, 10.315], [13.077, 0.027, 13.41], [13.125, 7.985, 2.733], [1.49, 10.25, 10.903], [0.756, 6.254, 13.086], [3.216, 8.67, 11.686], [0.919, 9.643, 4.767], [7.633, 3.256, 3.738], [8.776, 9.348, 14.055], [12.272, 2.269, 13.26], [5.041, 6.093, 7.181], [5.906, 12.114, 13.711], [9.294, 3.159, 8.615], [5.773, 2.156, 0.124], [9.855, 13.026, 12.189], [3.454, 11.192, 2.472], [3.19, 9.916, 0.456], [6.473, 8.531, 9.528], [7.988, 13.861, 2.071], [12.133, 13.604, 11.536], [10.781, 12.587, 1.174], [11.032, 0.911, 3.554], [12.02, 6.899, 13.93], [1.574, 12.006, 12.418], [7.526, 11.163, 7.052], [9.344, 11.081, 10.994], [9.627, 8.893, 8.012], [3.317, 13.947, 4.679], [4.36, 0.366, 2.721], [5.626, 12.046, 8.055], [14.177, 12.078, 9.103], [1.675, 2.062, 0.75], [1.446, 5.612, 3.528], [12.432, 9.31, 9.632], [2.32, 7.388, 2.272], [8.426, 10.324, 2.603], [2.821, 2.957, 8.006], [7.248, 1.797, 11.054], [5.467, 9.936, 0.021], [0.712, 3.105, 11.709], [1.012, 1.185, 10.287], [6.86, 5.396, 4.231], [4.627, 5.627, 14.388], [11.724, 9.034, 4.347], [8.575, 5.436, 9.028], [13.188, 14.426, 3.627], [2.508, 2.862, 13.173], [11.632, 12.35, 8.368], [0.015, 4.943, 1.709], [7.503, 3.719, 0.583], [4.396, 9.516, 5.902], [8.675, 5.539, 11.348], [4.418, 7.452, 8.944], [10.17, 9.189, 12.087], [12.502, 7.746, 6.152], [0.736, 13.539, 7.742]]}}, "structure_relaxed_by_dft": {"cubic_cell_side_angstrom": 14.572, "positions_angstrom": {"As": [[2.347, 10.52, 6.475], [11.742, 8.611, 0.98], [4.465, 0.718, 6.698], [7.516, 8.976, 7.346], [13.679, 1.733, 9.084], [8.259, 6.929, 3.888], [13.413, 7.958, 12.469], [4.944, 11.849, 11.491], [10.13, 13.288, 3.516], [14.037, 10.395, 7.888]], "Se": [[7.08, 11.995, 3.517], [4.547, 5.308, 1.123], [6.762, 8.664, 3.231], [0.168, 2.478, 6.962], [7.973, 7.344, 0.046], [9.312, 2.214, 1.335], [4.79, 4.161, 9.613], [1.444, 8.962, 8.078], [5.388, 6.925, 12.516], [1.619, 11.214, 3.111], [1.848, 6.966, 10.995], [6.885, 0.536, 6.162], [3.151, 13.454, 11.513], [13.083, 10.298, 14.35], [13.009, 3.879, 9.996], [6.703, 4.939, 12.028], [12.464, 13.927, 6.792], [6.795, 0.631, 13.164], [10.743, 7.082, 7.189], [13.876, 4.595, 6.558], [10.097, 1.441, 13.784], [4.009, 2.987, 6.097], [2.905, 14.148, 1.295], [12.594, 3.625, 2.126], [7.772, 2.655, 6.135], [4.269, 7.602, 5.205], [6.291, 13.261, 10.046], [13.066, 12.719, 4.662], [11.695, 3.997, 5.824], [10.94, 3.005, 10.707], [13.059, 11.821, 1.565], [9.322, 6.356, 1.709], [5.403, 1.831, 9.928], [11.489, 5.006, 3.747], [12.755, 7.41, 10.196], [13.109, 14.153, 13.326], [13.376, 7.944, 2.637], [1.163, 10.343, 11.636], [0.608, 6.385, 12.89], [3.093, 8.827, 11.647], [1.221, 9.472, 4.646], [7.498, 3.311, 3.849], [8.908, 9.455, 14.114], [12.427, 1.837, 13.617], [5.241, 6.257, 7.001], [5.822, 12.185, 13.7], [9.546, 3.168, 8.871], [5.811, 2.101, 0.126], [9.799, 12.978, 12.193], [3.773, 10.798, 2.363], [3.438, 9.521, 0.35], [6.564, 8.57, 9.511], [8.019, 13.855, 2.441], [12.007, 13.539, 11.38], [10.786, 12.558, 1.328], [11.112, 0.952, 3.552], [11.853, 6.812, 13.901], [1.837, 12.126, 12.946], [7.782, 11.399, 7.297], [9.111, 11.107, 10.971], [9.796, 9.05, 8.149], [3.616, 13.938, 4.898], [4.464, 0.344, 2.869], [5.723, 12.259, 7.991], [0.179, 12.355, 9.264], [1.326, 1.248, 0.864], [1.477, 4.697, 3.092], [12.61, 9.72, 9.742], [2.814, 6.411, 2.302], [8.431, 10.243, 2.567], [3.048, 3.424, 8.219], [7.37, 1.834, 11.205], [5.652, 9.898, 14.294], [0.81, 2.97, 12.129], [1.036, 1.24, 10.44], [6.371, 5.353, 3.952], [3.84, 5.422, 13.438], [12.164, 9.242, 4.211], [8.632, 5.427, 8.984], [13.37, 0.171, 3.576], [2.443, 2.47, 13.676], [11.468, 12.483, 8.133], [14.395, 4.838, 1.341], [7.6, 3.599, 0.51], [4.61, 9.749, 6.002], [8.725, 5.798, 11.266], [4.532, 7.513, 8.804], [10.03, 9.201, 11.991], [12.652, 8.034, 6.171], [0.459, 13.817, 7.555]]}}, "run_times": ["melt and quench on a learned NEP in LAMMPS, and an anneal on PET-MAD-S 1.6, 6 runs (100 atoms): 1,064 to 1,419 s each on 4 vCPUs (AMD EPYC, Intel Xeon).", "r²SCAN+rVV10 relaxation in VASP, 6 runs (100 atoms): 663 to 2,083 s each on 16 vCPUs (AMD EPYC, Intel Xeon).", "r²SCAN response to a field in VASP, 4 runs (100 atoms): 1,435 to 2,652 s each on 16 vCPUs (AMD EPYC).", "r²SCAN+rVV10 force constants in VASP, 4 runs (100 atoms): 408 to 876 s each on 16 vCPUs (AMD EPYC, Intel Xeon).", "r²SCAN+rVV10 elastic constants in VASP, 6 runs (100 atoms): 804 to 1,569 s each on 16 vCPUs (AMD EPYC, Intel Xeon).", "HSE06 levels in VASP, 4 runs (100 atoms): 183 to 246 s each on 16 vCPUs (AMD EPYC, Intel Xeon).", "r²SCAN optical spectrum in VASP, 4 runs (100 atoms): 616 to 872 s each on 16 vCPUs (AMD EPYC)."]}